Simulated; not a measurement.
{"material": "amorphous Ga₀.₉La₀.₁O₁.₂₉N₀.₁₄ on 4H-SiC", "family": "amorphous insulators on GaN and silicon carbide", "design": {"channel": "4H-SiC", "host": "Ga", "guest": "La", "share": 0.1, "nitrogen": 0.1}, "what": "one periodic stack of amorphous Ga₀.₉La₀.₁O₁.₂₉N₀.₁₄ and 4H-SiC(0001), with two interfaces", "formula": "Ga43La5C120H24N8O72Si120", "method": "Quenched from the melt with the learned potential PET-MAD, and partly relaxed in r²SCAN with the channel's inner planes held. The barriers use this stack's line-up, HSE06 edges for the channel, and dielectric-dependent PBE0 edges for the vibrating glass. The channel is two mirrored halves, whose backs are capped with hydrogen and face each other across a gap.", "check_against_measurements": {"summary": "Barriers for holes were compared with 18 photoemission values from three groups, mostly of simple oxides on GaN. A change of insulator within one group's values was 0.63 eV off, against 1.03 eV for predicting no change, but among the metal oxides alone it was hardly better than predicting no change. Barriers for electrons failed the same check (1.6 eV off, no better than no change), and oxynitrides, the interface's own dipole and the other properties are unchecked.", "properties": {"barrier for holes": {"bar": "missed, with an error in a change of 0.63 eV, where 0.5 was allowed and predicting no change gives 1.03", "least_change_taken_as_resolved": "0.65 eV"}}, "failed": {"barrier for electrons": "an error in a change of 1.63 eV, against a bar of 0.50 and 1.60 for predicting no change"}}, "known_limit": "Against 12 measured cases on GaN and SiC, ten of this method's conduction edges were within about 0.8 eV, as often high as low. MgO's was about 3 eV too low, and that of an oxide of Al and Ti 1.5 eV too high. So a change in the barrier for electrons between insulators was no better than predicting none.", "caveats": ["By our own rule, a cell is partly crystallised if its cations' strongest Bragg peak is over half a perfect crystal's. Glassy ones have 0.15 to 0.4 of it, and some lie between.", "The hybrid's gaps of these glasses can miss those of real films by about 2 eV either way. Silica's is 9.9 eV against a measured 8.9 (Afanas'ev and Stesmans, 2000), and MgO's barriers on GaN are 2.3 eV for holes and 0.1 for electrons, against a measured 1.2 and 2.8 (Supardan and colleagues, 2019)."], "quench_ps": 13.8, "partly_crystallised": false, "strongest_bragg_peak_of_the_cations": 0.4, "barriers_ev": {"electrons": -0.856, "holes": 2.212}, "r2scan_gap_at_one_k_point_ev": 2.084, "largest_force_left_ev_angstrom": 0.087, "structure_from_learned_potential": {"lattice_angstrom": [[9.228, 5.328, 0.0], [-9.228, 5.328, 0.0], [0.0, 0.0, 45.823]], "sites_fractional": [["Si", 0.9982, 0.4993, 0.598], ["Si", 0.164, 0.8329, 0.5994], ["Si", 0.9956, 0.9976, 0.5966], ["Si", 0.1619, 0.3315, 0.5986], ["Si", 0.3317, 0.6695, 0.5979], ["Si", 0.3319, 0.1691, 0.5995], ["Si", 0.4996, 0.4995, 0.5994], ["Si", 0.6627, 0.8315, 0.5969], ["Si", 0.5019, 0.9993, 0.5975], ["Si", 0.663, 0.3313, 0.5979], ["Si", 0.8292, 0.6609, 0.5999], ["Si", 0.833, 0.1681, 0.5951], ["C", 0.1644, 0.6673, 0.5844], ["C", 0.3326, 0.0006, 0.586], ["C", 0.1642, 0.1662, 0.5847], ["C", 0.3309, 0.4994, 0.5858], ["C", 0.4979, 0.8323, 0.5835], ["C", 0.4979, 0.3332, 0.5845], ["C", 0.6658, 0.6656, 0.585], ["C", 0.8301, 0.999, 0.5831], ["C", 0.6652, 0.1667, 0.5836], ["C", 0.8306, 0.4978, 0.5846], ["C", 0.9968, 0.8303, 0.5851], ["C", 0.9998, 0.3343, 0.5837], ["Si", 0.1661, 0.667, 0.5433], ["Si", 0.3329, 0.0001, 0.5439], ["Si", 0.1667, 0.1669, 0.5433], ["Si", 0.3329, 0.4997, 0.5438], ["Si", 0.4994, 0.8329, 0.5427], ["Si", 0.4996, 0.3334, 0.5434], ["Si", 0.6666, 0.6661, 0.5435], ["Si", 0.8327, 0.9996, 0.5424], ["Si", 0.6661, 0.1668, 0.5426], ["Si", 0.8327, 0.4999, 0.5434], ["Si", 0.9993, 0.8322, 0.5435], ["Si", 0.0005, 0.3339, 0.5427], ["C", 0.1667, 0.5, 0.5295], ["C", 0.3333, 0.8333, 0.5295], ["C", 0.1667, 1.0, 0.5295], ["C", 0.3333, 0.3333, 0.5295], ["C", 0.5, 0.6667, 0.5295], ["C", 0.5, 0.1667, 0.5295], ["C", 0.6667, 0.5, 0.5295], ["C", 0.8333, 0.8333, 0.5295], ["C", 0.6667, 1.0, 0.5295], ["C", 0.8333, 0.3333, 0.5295], ["C", 0.0, 0.6667, 0.5295], ["C", 0.0, 0.1667, 0.5295], ["Si", 0.1667, 0.5, 0.4882], ["Si", 0.3333, 0.8333, 0.4882], ["Si", 0.1667, 1.0, 0.4882], ["Si", 0.3333, 0.3333, 0.4882], ["Si", 0.5, 0.6667, 0.4882], ["Si", 0.5, 0.1667, 0.4882], ["Si", 0.6667, 0.5, 0.4882], ["Si", 0.8333, 0.8333, 0.4882], ["Si", 0.6667, 1.0, 0.4882], ["Si", 0.8333, 0.3333, 0.4882], ["Si", 0.0, 0.6667, 0.4882], ["Si", 0.0, 0.1667, 0.4882], ["C", 0.1667, 0.6667, 0.4744], ["C", 0.3333, 0.0, 0.4744], ["C", 0.1667, 0.1667, 0.4744], ["C", 0.3333, 0.5, 0.4744], ["C", 0.5, 0.8333, 0.4744], ["C", 0.5, 0.3333, 0.4744], ["C", 0.6667, 0.6667, 0.4744], ["C", 0.8333, 0.0, 0.4744], ["C", 0.6667, 0.1667, 0.4744], ["C", 0.8333, 0.5, 0.4744], ["C", 0.0, 0.8333, 0.4744], ["C", 0.0, 0.3333, 0.4744], ["Si", 0.1667, 0.6667, 0.4332], ["Si", 0.3333, 0.0, 0.4332], ["Si", 0.1667, 0.1667, 0.4332], ["Si", 0.3333, 0.5, 0.4332], ["Si", 0.5, 0.8333, 0.4332], ["Si", 0.5, 0.3333, 0.4332], ["Si", 0.6667, 0.6667, 0.4332], ["Si", 0.8333, 0.0, 0.4332], ["Si", 0.6667, 0.1667, 0.4332], ["Si", 0.8333, 0.5, 0.4332], ["Si", 0.0, 0.8333, 0.4332], ["Si", 0.0, 0.3333, 0.4332], ["C", 1.0, 0.5, 0.4196], ["C", 0.1667, 0.8333, 0.4196], ["C", 0.0, 0.0, 0.4196], ["C", 0.1667, 0.3333, 0.4196], ["C", 0.3333, 0.6667, 0.4196], ["C", 0.3333, 0.1667, 0.4196], ["C", 0.5, 0.5, 0.4196], ["C", 0.6667, 0.8333, 0.4196], ["C", 0.5, 1.0, 0.4196], ["C", 0.6667, 0.3333, 0.4196], ["C", 0.8333, 0.6667, 0.4196], ["C", 0.8333, 0.1667, 0.4196], ["Si", 1.0, 0.5, 0.3783], ["Si", 0.1667, 0.8333, 0.3783], ["Si", 0.0, 0.0, 0.3783], ["Si", 0.1667, 0.3333, 0.3783], ["Si", 0.3333, 0.6667, 0.3783], ["Si", 0.3333, 0.1667, 0.3783], ["Si", 0.5, 0.5, 0.3783], ["Si", 0.6667, 0.8333, 0.3783], ["Si", 0.5, 1.0, 0.3783], ["Si", 0.6667, 0.3333, 0.3783], ["Si", 0.8333, 0.6667, 0.3783], ["Si", 0.8333, 0.1667, 0.3783], ["C", 0.1667, 0.6667, 0.3645], ["C", 0.3333, 0.0, 0.3645], ["C", 0.1667, 0.1667, 0.3645], ["C", 0.3333, 0.5, 0.3645], ["C", 0.5, 0.8333, 0.3645], ["C", 0.5, 0.3333, 0.3645], ["C", 0.6667, 0.6667, 0.3645], ["C", 0.8333, 0.0, 0.3645], ["C", 0.6667, 0.1667, 0.3645], ["C", 0.8333, 0.5, 0.3645], ["C", 0.0, 0.8333, 0.3645], ["C", 0.0, 0.3333, 0.3645], ["H", 0.1667, 0.6667, 0.3411], ["H", 0.3333, 0.0, 0.3411], ["H", 0.1667, 0.1667, 0.3411], ["H", 0.3333, 0.5, 0.3411], ["H", 0.5, 0.8333, 0.3411], ["H", 0.5, 0.3333, 0.3411], ["H", 0.6667, 0.6667, 0.3411], ["H", 0.8333, 0.0, 0.3411], ["H", 0.6667, 0.1667, 0.3411], ["H", 0.8333, 0.5, 0.3411], ["H", 0.0, 0.8333, 0.3411], ["H", 0.0, 0.3333, 0.3411], ["Si", 0.0006, 0.5041, 0.9998], ["Si", 0.1624, 0.8357, 0.998], ["Si", 0.0008, 0.0022, 0.9993], ["Si", 0.163, 0.3331, 0.9986], ["Si", 0.3342, 0.6721, 0.9993], ["Si", 0.3351, 0.1702, 0.0013], ["Si", 0.5012, 0.5045, 0.0005], ["Si", 0.6654, 0.8349, 0.9995], ["Si", 0.5031, 0.0026, 0.0007], ["Si", 0.6676, 0.337, 0.0015], ["Si", 0.8335, 0.6708, 0.0001], ["Si", 0.835, 0.1733, 0.9987], ["C", 0.1668, 0.6711, 0.013], ["C", 0.3334, 0.0012, 0.0128], ["C", 0.1664, 0.1689, 0.0134], ["C", 0.3309, 0.5006, 0.0123], ["C", 0.5014, 0.836, 0.0143], ["C", 0.5007, 0.3371, 0.0144], ["C", 0.6665, 0.6701, 0.014], ["C", 0.8336, 0.0041, 0.0119], ["C", 0.6691, 0.1704, 0.014], ["C", 0.8338, 0.5038, 0.0138], ["C", 0.9991, 0.8367, 0.0139], ["C", 0.0004, 0.3358, 0.0133], ["Si", 0.1667, 0.6678, 0.0543], ["Si", 0.3329, 0.9994, 0.0545], ["Si", 0.1662, 0.167, 0.0548], ["Si", 0.3324, 0.4998, 0.0543], ["Si", 0.5002, 0.8336, 0.055], ["Si", 0.5001, 0.3341, 0.0554], ["Si", 0.6667, 0.6675, 0.055], ["Si", 0.8333, 0.0007, 0.0542], ["Si", 0.6676, 0.1672, 0.0551], ["Si", 0.8337, 0.501, 0.0549], ["Si", 0.0, 0.8339, 0.0548], ["Si", 0.0001, 0.3336, 0.0546], ["C", 0.1667, 0.5, 0.0686], ["C", 0.3333, 0.8333, 0.0686], ["C", 0.1667, 1.0, 0.0686], ["C", 0.3333, 0.3333, 0.0686], ["C", 0.5, 0.6667, 0.0686], ["C", 0.5, 0.1667, 0.0686], ["C", 0.6667, 0.5, 0.0686], ["C", 0.8333, 0.8333, 0.0686], ["C", 0.6667, 1.0, 0.0686], ["C", 0.8333, 0.3333, 0.0686], ["C", 0.0, 0.6667, 0.0686], ["C", 0.0, 0.1667, 0.0686], ["Si", 0.1667, 0.5, 0.1099], ["Si", 0.3333, 0.8333, 0.1099], ["Si", 0.1667, 1.0, 0.1099], ["Si", 0.3333, 0.3333, 0.1099], ["Si", 0.5, 0.6667, 0.1099], ["Si", 0.5, 0.1667, 0.1099], ["Si", 0.6667, 0.5, 0.1099], ["Si", 0.8333, 0.8333, 0.1099], ["Si", 0.6667, 1.0, 0.1099], ["Si", 0.8333, 0.3333, 0.1099], ["Si", 0.0, 0.6667, 0.1099], ["Si", 0.0, 0.1667, 0.1099], ["C", 0.1667, 0.6667, 0.1237], ["C", 0.3333, 0.0, 0.1237], ["C", 0.1667, 0.1667, 0.1237], ["C", 0.3333, 0.5, 0.1237], ["C", 0.5, 0.8333, 0.1237], ["C", 0.5, 0.3333, 0.1237], ["C", 0.6667, 0.6667, 0.1237], ["C", 0.8333, 0.0, 0.1237], ["C", 0.6667, 0.1667, 0.1237], ["C", 0.8333, 0.5, 0.1237], ["C", 0.0, 0.8333, 0.1237], ["C", 0.0, 0.3333, 0.1237], ["Si", 0.1667, 0.6667, 0.1649], ["Si", 0.3333, 0.0, 0.1649], ["Si", 0.1667, 0.1667, 0.1649], ["Si", 0.3333, 0.5, 0.1649], ["Si", 0.5, 0.8333, 0.1649], ["Si", 0.5, 0.3333, 0.1649], ["Si", 0.6667, 0.6667, 0.1649], ["Si", 0.8333, 0.0, 0.1649], ["Si", 0.6667, 0.1667, 0.1649], ["Si", 0.8333, 0.5, 0.1649], ["Si", 0.0, 0.8333, 0.1649], ["Si", 0.0, 0.3333, 0.1649], ["C", 1.0, 0.5, 0.1785], ["C", 0.1667, 0.8333, 0.1785], ["C", 0.0, 0.0, 0.1785], ["C", 0.1667, 0.3333, 0.1785], ["C", 0.3333, 0.6667, 0.1785], ["C", 0.3333, 0.1667, 0.1785], ["C", 0.5, 0.5, 0.1785], ["C", 0.6667, 0.8333, 0.1785], ["C", 0.5, 1.0, 0.1785], ["C", 0.6667, 0.3333, 0.1785], ["C", 0.8333, 0.6667, 0.1785], ["C", 0.8333, 0.1667, 0.1785], ["Si", 1.0, 0.5, 0.2198], ["Si", 0.1667, 0.8333, 0.2198], ["Si", 0.0, 0.0, 0.2198], ["Si", 0.1667, 0.3333, 0.2198], ["Si", 0.3333, 0.6667, 0.2198], ["Si", 0.3333, 0.1667, 0.2198], ["Si", 0.5, 0.5, 0.2198], ["Si", 0.6667, 0.8333, 0.2198], ["Si", 0.5, 1.0, 0.2198], ["Si", 0.6667, 0.3333, 0.2198], ["Si", 0.8333, 0.6667, 0.2198], ["Si", 0.8333, 0.1667, 0.2198], ["C", 0.1667, 0.6667, 0.2336], ["C", 0.3333, 0.0, 0.2336], ["C", 0.1667, 0.1667, 0.2336], ["C", 0.3333, 0.5, 0.2336], ["C", 0.5, 0.8333, 0.2336], ["C", 0.5, 0.3333, 0.2336], ["C", 0.6667, 0.6667, 0.2336], ["C", 0.8333, 0.0, 0.2336], ["C", 0.6667, 0.1667, 0.2336], ["C", 0.8333, 0.5, 0.2336], ["C", 0.0, 0.8333, 0.2336], ["C", 0.0, 0.3333, 0.2336], ["H", 0.1667, 0.6667, 0.2569], ["H", 0.3333, 0.0, 0.2569], ["H", 0.1667, 0.1667, 0.2569], ["H", 0.3333, 0.5, 0.2569], ["H", 0.5, 0.8333, 0.2569], ["H", 0.5, 0.3333, 0.2569], ["H", 0.6667, 0.6667, 0.2569], ["H", 0.8333, 0.0, 0.2569], ["H", 0.6667, 0.1667, 0.2569], ["H", 0.8333, 0.5, 0.2569], ["H", 0.0, 0.8333, 0.2569], ["H", 0.0, 0.3333, 0.2569], ["N", 0.2788, 0.3123, 0.7816], ["Ga", 0.6356, 0.1591, 0.6585], ["N", 0.4485, 0.1785, 0.7933], ["O", 0.0347, 0.2564, 0.9001], ["N", 0.9208, 0.2133, 0.7888], ["N", 0.2962, 0.7263, 0.8656], ["O", 0.0106, 0.6793, 0.9109], ["Ga", 0.9542, 0.866, 0.7459], ["Ga", 0.1791, 0.158, 0.9426], ["O", 0.1403, 0.3119, 0.9619], ["Ga", 0.1809, 0.0835, 0.7167], ["O", 0.5159, 0.5074, 0.9644], ["Ga", 0.5045, 0.0253, 0.7238], ["O", 0.2726, 0.7074, 0.6857], ["Ga", 0.6849, 0.8383, 0.707], ["O", 0.4426, 0.0759, 0.8643], ["Ga", 0.9625, 0.3966, 0.8013], ["O", 0.3842, 0.8947, 0.7535], ["Ga", 0.5016, 0.3435, 0.9431], ["Ga", 0.4571, 0.8148, 0.6636], ["Ga", 0.4853, 0.8333, 0.9419], ["O", 0.2602, 0.1982, 0.8533], ["Ga", 0.4331, 0.9964, 0.7895], ["Ga", 0.3117, 0.8989, 0.8501], ["N", 0.5237, 0.6986, 0.686], ["Ga", 0.9245, 0.313, 0.8741], ["La", 0.878, 0.2276, 0.7234], ["O", 0.3565, 0.4049, 0.6864], ["O", 0.0359, 0.0744, 0.7445], ["O", 0.89, 0.7122, 0.8271], ["O", 0.9323, 0.9743, 0.8644], ["O", 0.6548, 0.3269, 0.9655], ["Ga", 0.4029, 0.2619, 0.7583], ["Ga", 0.2948, 0.1898, 0.8141], ["O", 0.6192, 0.9206, 0.7344], ["O", 0.8321, 0.7928, 0.9171], ["Ga", 0.4586, 0.6919, 0.876], ["O", 0.9867, 0.6319, 0.683], ["Ga", 0.5461, 0.5383, 0.673], ["O", 0.9944, 0.4984, 0.9647], ["O", 0.3272, 0.1779, 0.6348], ["O", 0.8241, 0.644, 0.6358], ["O", 0.7816, 0.9091, 0.8088], ["O", 0.6206, 0.763, 0.8514], ["O", 0.5241, 0.0007, 0.6331], ["O", 0.0951, 0.3961, 0.6935], ["O", 0.8867, 0.4535, 0.7373], ["O", 0.011, 0.0094, 0.963], ["Ga", 0.8252, 0.5169, 0.9079], ["Ga", 0.667, 0.6718, 0.9397], ["Ga", 0.41, 0.5017, 0.7954], ["O", 0.299, 0.5956, 0.7371], ["La", 0.9741, 0.836, 0.6726], ["O", 0.3466, 0.8605, 0.9186], ["Ga", 0.2006, 0.6053, 0.8306], ["O", 0.7973, 0.1432, 0.8559], ["Ga", 0.0132, 0.3762, 0.9399], ["O", 0.6738, 0.4783, 0.6887], ["O", 0.1316, 0.8828, 0.8531], ["O", 0.6341, 0.0359, 0.915], ["O", 0.6631, 0.8425, 0.6328], ["O", 0.6572, 0.8263, 0.9633], ["O", 0.3735, 0.4934, 0.8737], ["O", 0.6617, 0.3219, 0.6338], ["O", 0.5074, 0.9974, 0.6846], ["Ga", 0.618, 0.3747, 0.7945], ["O", 0.2673, 0.8659, 0.81], ["O", 0.8389, 0.1681, 0.6318], ["Ga", 0.986, 0.3426, 0.6585], ["O", 0.7928, 0.4129, 0.807], ["O", 0.3675, 0.1545, 0.7261], ["O", 0.154, 0.8255, 0.6355], ["O", 0.331, 0.6897, 0.6334], ["Ga", 0.5702, 0.7909, 0.8122], ["O", 0.8369, 0.1913, 0.9617], ["Ga", 0.4689, 0.0354, 0.9013], ["O", 0.9761, 0.9904, 0.6323], ["Ga", 0.2514, 0.2602, 0.6589], ["O", 0.5285, 0.4498, 0.8182], ["N", 0.8015, 0.2946, 0.6795], ["O", 0.3245, 0.3084, 0.9183], ["Ga", 0.8155, 0.8244, 0.8412], ["N", 0.9985, 0.4959, 0.6354], ["O", 0.1445, 0.3206, 0.6352], ["Ga", 0.2978, 0.5428, 0.698], ["O", 0.3403, 0.1877, 0.9653], ["O", 0.5933, 0.4227, 0.7556], ["O", 0.5383, 0.684, 0.7767], ["O", 0.1464, 0.8418, 0.963], ["O", 0.5745, 0.9698, 0.8078], ["O", 0.7549, 0.478, 0.8696], ["Ga", 0.0706, 0.1714, 0.781], ["O", 0.3478, 0.6862, 0.9645], ["Ga", 0.8198, 0.4785, 0.6611], ["Ga", 0.122, 0.0287, 0.8721], ["La", 0.1033, 0.6628, 0.7369], ["O", 0.1724, 0.5208, 0.9167], ["O", 0.499, 0.4955, 0.6344], ["O", 0.1014, 0.8835, 0.7184], ["La", 0.4976, 0.3558, 0.8725], ["O", 0.107, 0.0403, 0.8036], ["O", 0.6445, 0.2034, 0.7347], ["O", 0.8545, 0.3535, 0.9123], ["Ga", 0.0753, 0.8505, 0.8095], ["O", 0.1157, 0.0145, 0.9129], ["O", 0.1253, 0.1063, 0.6815], ["La", 0.8289, 0.9973, 0.9075], ["O", 0.3739, 0.6198, 0.8193], ["N", 0.0085, 0.4629, 0.8449], ["O", 0.817, 0.007, 0.6868], ["Ga", 0.6713, 0.1856, 0.9425], ["O", 0.5302, 0.2145, 0.9179], ["O", 0.1136, 0.5761, 0.7924], ["O", 0.646, 0.5005, 0.9189], ["O", 0.5255, 0.009, 0.9651], ["O", 0.8078, 0.778, 0.7201], ["O", 0.8316, 0.6805, 0.9646], ["Ga", 0.7867, 0.0859, 0.8176], ["Ga", 0.4593, 0.7567, 0.7502], ["Ga", 0.8213, 0.0013, 0.6479], ["O", 0.0075, 0.7766, 0.7723], ["Ga", 0.0007, 0.822, 0.9376], ["O", 0.5451, 0.7402, 0.9132], ["Ga", 0.235, 0.4014, 0.9012], ["Ga", 0.7014, 0.3995, 0.7245], ["Ga", 0.1398, 0.6635, 0.6556], ["Ga", 0.8775, 0.5395, 0.8392], ["Ga", 0.1902, 0.6935, 0.9033]]}, "structure_after_r2scan": {"lattice_angstrom": [[9.228, 5.328, 0.0], [-9.228, 5.328, 0.0], [0.0, 0.0, 45.823]], "sites_fractional": [["Si", 0.9992, 0.4971, 0.5981], ["Si", 0.1653, 0.8309, 0.5994], ["Si", 0.9958, 0.995, 0.5967], ["Si", 0.1625, 0.3289, 0.5986], ["Si", 0.3331, 0.6678, 0.5976], ["Si", 0.3321, 0.1664, 0.5991], ["Si", 0.5, 0.497, 0.5996], ["Si", 0.661, 0.8301, 0.5972], ["Si", 0.5012, 0.9997, 0.5974], ["Si", 0.6648, 0.3301, 0.5981], ["Si", 0.8302, 0.66, 0.6002], ["Si", 0.8323, 0.1651, 0.5954], ["C", 0.1652, 0.6653, 0.5845], ["C", 0.3319, 0.9986, 0.5856], ["C", 0.164, 0.1639, 0.5847], ["C", 0.3315, 0.4975, 0.5859], ["C", 0.4979, 0.8319, 0.5835], ["C", 0.4991, 0.3315, 0.5847], ["C", 0.6659, 0.6648, 0.5855], ["C", 0.8299, 0.9966, 0.5834], ["C", 0.6662, 0.1659, 0.5835], ["C", 0.832, 0.4972, 0.5848], ["C", 0.9977, 0.8287, 0.5853], ["C", 0.9995, 0.3316, 0.584], ["Si", 0.1662, 0.6666, 0.5433], ["Si", 0.3328, 0.9996, 0.5437], ["Si", 0.1665, 0.1664, 0.5433], ["Si", 0.3329, 0.4993, 0.5438], ["Si", 0.4995, 0.8329, 0.5428], ["Si", 0.4999, 0.333, 0.5435], ["Si", 0.6667, 0.666, 0.5437], ["Si", 0.8325, 0.9991, 0.5425], ["Si", 0.6664, 0.1667, 0.5427], ["Si", 0.8329, 0.4997, 0.5435], ["Si", 0.9995, 0.8319, 0.5436], ["Si", 0.0003, 0.3334, 0.5429], ["C", 0.1667, 0.5, 0.5295], ["C", 0.3333, 0.8333, 0.5295], ["C", 0.1667, 1.0, 0.5295], ["C", 0.3333, 0.3333, 0.5295], ["C", 0.5, 0.6667, 0.5295], ["C", 0.5, 0.1667, 0.5295], ["C", 0.6667, 0.5, 0.5295], ["C", 0.8333, 0.8333, 0.5295], ["C", 0.6667, 1.0, 0.5295], ["C", 0.8333, 0.3333, 0.5295], ["C", 0.0, 0.6667, 0.5295], ["C", 0.0, 0.1667, 0.5295], ["Si", 0.1667, 0.5, 0.4882], ["Si", 0.3333, 0.8333, 0.4882], ["Si", 0.1667, 1.0, 0.4882], ["Si", 0.3333, 0.3333, 0.4882], ["Si", 0.5, 0.6667, 0.4882], ["Si", 0.5, 0.1667, 0.4882], ["Si", 0.6667, 0.5, 0.4882], ["Si", 0.8333, 0.8333, 0.4882], ["Si", 0.6667, 1.0, 0.4882], ["Si", 0.8333, 0.3333, 0.4882], ["Si", 0.0, 0.6667, 0.4882], ["Si", 0.0, 0.1667, 0.4882], ["C", 0.1667, 0.6667, 0.4744], ["C", 0.3333, 0.0, 0.4744], ["C", 0.1667, 0.1667, 0.4744], ["C", 0.3333, 0.5, 0.4744], ["C", 0.5, 0.8333, 0.4744], ["C", 0.5, 0.3333, 0.4744], ["C", 0.6667, 0.6667, 0.4744], ["C", 0.8333, 0.0, 0.4744], ["C", 0.6667, 0.1667, 0.4744], ["C", 0.8333, 0.5, 0.4744], ["C", 0.0, 0.8333, 0.4744], ["C", 0.0, 0.3333, 0.4744], ["Si", 0.1667, 0.6667, 0.4332], ["Si", 0.3333, 0.0, 0.4332], ["Si", 0.1667, 0.1667, 0.4332], ["Si", 0.3333, 0.5, 0.4332], ["Si", 0.5, 0.8333, 0.4332], ["Si", 0.5, 0.3333, 0.4332], ["Si", 0.6667, 0.6667, 0.4332], ["Si", 0.8333, 0.0, 0.4332], ["Si", 0.6667, 0.1667, 0.4332], ["Si", 0.8333, 0.5, 0.4332], ["Si", 0.0, 0.8333, 0.4332], ["Si", 0.0, 0.3333, 0.4332], ["C", 1.0, 0.5, 0.4196], ["C", 0.1667, 0.8333, 0.4196], ["C", 0.0, 0.0, 0.4196], ["C", 0.1667, 0.3333, 0.4196], ["C", 0.3333, 0.6667, 0.4196], ["C", 0.3333, 0.1667, 0.4196], ["C", 0.5, 0.5, 0.4196], ["C", 0.6667, 0.8333, 0.4196], ["C", 0.5, 1.0, 0.4196], ["C", 0.6667, 0.3333, 0.4196], ["C", 0.8333, 0.6667, 0.4196], ["C", 0.8333, 0.1667, 0.4196], ["Si", 1.0, 0.5, 0.3783], ["Si", 0.1667, 0.8333, 0.3783], ["Si", 0.0, 0.0, 0.3783], ["Si", 0.1667, 0.3333, 0.3783], ["Si", 0.3333, 0.6667, 0.3783], ["Si", 0.3333, 0.1667, 0.3783], ["Si", 0.5, 0.5, 0.3783], ["Si", 0.6667, 0.8333, 0.3783], ["Si", 0.5, 1.0, 0.3783], ["Si", 0.6667, 0.3333, 0.3783], ["Si", 0.8333, 0.6667, 0.3783], ["Si", 0.8333, 0.1667, 0.3783], ["C", 0.1667, 0.6667, 0.3645], ["C", 0.3333, 0.0, 0.3645], ["C", 0.1667, 0.1667, 0.3645], ["C", 0.3333, 0.5, 0.3645], ["C", 0.5, 0.8333, 0.3645], ["C", 0.5, 0.3333, 0.3645], ["C", 0.6667, 0.6667, 0.3645], ["C", 0.8333, 0.0, 0.3645], ["C", 0.6667, 0.1667, 0.3645], ["C", 0.8333, 0.5, 0.3645], ["C", 0.0, 0.8333, 0.3645], ["C", 0.0, 0.3333, 0.3645], ["H", 0.1667, 0.6667, 0.3411], ["H", 0.3333, 0.0, 0.3411], ["H", 0.1667, 0.1667, 0.3411], ["H", 0.3333, 0.5, 0.3411], ["H", 0.5, 0.8333, 0.3411], ["H", 0.5, 0.3333, 0.3411], ["H", 0.6667, 0.6667, 0.3411], ["H", 0.8333, 0.0, 0.3411], ["H", 0.6667, 0.1667, 0.3411], ["H", 0.8333, 0.5, 0.3411], ["H", 0.0, 0.8333, 0.3411], ["H", 0.0, 0.3333, 0.3411], ["Si", 0.0014, 0.5032, 0.9999], ["Si", 0.1637, 0.8345, 0.9983], ["Si", 0.0017, 0.0014, 0.9991], ["Si", 0.1645, 0.3321, 0.9987], ["Si", 0.3351, 0.6706, 0.9993], ["Si", 0.3366, 0.1688, 0.0017], ["Si", 0.5025, 0.503, 0.0003], ["Si", 0.6666, 0.8335, 0.9997], ["Si", 0.5036, 0.001, 0.001], ["Si", 0.6684, 0.3352, 0.0017], ["Si", 0.8347, 0.6695, 0.0003], ["Si", 0.8362, 0.1719, 0.9992], ["C", 0.1678, 0.6699, 0.0131], ["C", 0.3345, 0.0, 0.013], ["C", 0.1676, 0.1678, 0.0133], ["C", 0.3324, 0.4998, 0.0122], ["C", 0.5021, 0.8346, 0.0142], ["C", 0.5019, 0.3361, 0.0144], ["C", 0.6676, 0.6687, 0.0139], ["C", 0.8346, 0.0028, 0.012], ["C", 0.6697, 0.169, 0.0141], ["C", 0.8346, 0.5025, 0.0138], ["C", 1.0, 0.8358, 0.0138], ["C", 0.0017, 0.3352, 0.0134], ["Si", 0.1669, 0.6675, 0.0544], ["Si", 0.333, 0.9991, 0.0546], ["Si", 0.1664, 0.1668, 0.0548], ["Si", 0.3326, 0.4996, 0.0543], ["Si", 0.5003, 0.8332, 0.055], ["Si", 0.5004, 0.3341, 0.0554], ["Si", 0.6667, 0.6671, 0.0549], ["Si", 0.8334, 0.0004, 0.0543], ["Si", 0.6676, 0.1669, 0.0551], ["Si", 0.8338, 0.5007, 0.0549], ["Si", 0.0, 0.8338, 0.0547], ["Si", 0.0004, 0.3336, 0.0547], ["C", 0.1667, 0.5, 0.0686], ["C", 0.3333, 0.8333, 0.0686], ["C", 0.1667, 1.0, 0.0686], ["C", 0.3333, 0.3333, 0.0686], ["C", 0.5, 0.6667, 0.0686], ["C", 0.5, 0.1667, 0.0686], ["C", 0.6667, 0.5, 0.0686], ["C", 0.8333, 0.8333, 0.0686], ["C", 0.6667, 1.0, 0.0686], ["C", 0.8333, 0.3333, 0.0686], ["C", 0.0, 0.6667, 0.0686], ["C", 0.0, 0.1667, 0.0686], ["Si", 0.1667, 0.5, 0.1099], ["Si", 0.3333, 0.8333, 0.1099], ["Si", 0.1667, 1.0, 0.1099], ["Si", 0.3333, 0.3333, 0.1099], ["Si", 0.5, 0.6667, 0.1099], ["Si", 0.5, 0.1667, 0.1099], ["Si", 0.6667, 0.5, 0.1099], ["Si", 0.8333, 0.8333, 0.1099], ["Si", 0.6667, 1.0, 0.1099], ["Si", 0.8333, 0.3333, 0.1099], ["Si", 0.0, 0.6667, 0.1099], ["Si", 0.0, 0.1667, 0.1099], ["C", 0.1667, 0.6667, 0.1237], ["C", 0.3333, 0.0, 0.1237], ["C", 0.1667, 0.1667, 0.1237], ["C", 0.3333, 0.5, 0.1237], ["C", 0.5, 0.8333, 0.1237], ["C", 0.5, 0.3333, 0.1237], ["C", 0.6667, 0.6667, 0.1237], ["C", 0.8333, 0.0, 0.1237], ["C", 0.6667, 0.1667, 0.1237], ["C", 0.8333, 0.5, 0.1237], ["C", 0.0, 0.8333, 0.1237], ["C", 0.0, 0.3333, 0.1237], ["Si", 0.1667, 0.6667, 0.1649], ["Si", 0.3333, 0.0, 0.1649], ["Si", 0.1667, 0.1667, 0.1649], ["Si", 0.3333, 0.5, 0.1649], ["Si", 0.5, 0.8333, 0.1649], ["Si", 0.5, 0.3333, 0.1649], ["Si", 0.6667, 0.6667, 0.1649], ["Si", 0.8333, 0.0, 0.1649], ["Si", 0.6667, 0.1667, 0.1649], ["Si", 0.8333, 0.5, 0.1649], ["Si", 0.0, 0.8333, 0.1649], ["Si", 0.0, 0.3333, 0.1649], ["C", 1.0, 0.5, 0.1785], ["C", 0.1667, 0.8333, 0.1785], ["C", 0.0, 0.0, 0.1785], ["C", 0.1667, 0.3333, 0.1785], ["C", 0.3333, 0.6667, 0.1785], ["C", 0.3333, 0.1667, 0.1785], ["C", 0.5, 0.5, 0.1785], ["C", 0.6667, 0.8333, 0.1785], ["C", 0.5, 1.0, 0.1785], ["C", 0.6667, 0.3333, 0.1785], ["C", 0.8333, 0.6667, 0.1785], ["C", 0.8333, 0.1667, 0.1785], ["Si", 1.0, 0.5, 0.2198], ["Si", 0.1667, 0.8333, 0.2198], ["Si", 0.0, 0.0, 0.2198], ["Si", 0.1667, 0.3333, 0.2198], ["Si", 0.3333, 0.6667, 0.2198], ["Si", 0.3333, 0.1667, 0.2198], ["Si", 0.5, 0.5, 0.2198], ["Si", 0.6667, 0.8333, 0.2198], ["Si", 0.5, 1.0, 0.2198], ["Si", 0.6667, 0.3333, 0.2198], ["Si", 0.8333, 0.6667, 0.2198], ["Si", 0.8333, 0.1667, 0.2198], ["C", 0.1667, 0.6667, 0.2336], ["C", 0.3333, 0.0, 0.2336], ["C", 0.1667, 0.1667, 0.2336], ["C", 0.3333, 0.5, 0.2336], ["C", 0.5, 0.8333, 0.2336], ["C", 0.5, 0.3333, 0.2336], ["C", 0.6667, 0.6667, 0.2336], ["C", 0.8333, 0.0, 0.2336], ["C", 0.6667, 0.1667, 0.2336], ["C", 0.8333, 0.5, 0.2336], ["C", 0.0, 0.8333, 0.2336], ["C", 0.0, 0.3333, 0.2336], ["H", 0.1667, 0.6667, 0.2569], ["H", 0.3333, 0.0, 0.2569], ["H", 0.1667, 0.1667, 0.2569], ["H", 0.3333, 0.5, 0.2569], ["H", 0.5, 0.8333, 0.2569], ["H", 0.5, 0.3333, 0.2569], ["H", 0.6667, 0.6667, 0.2569], ["H", 0.8333, 0.0, 0.2569], ["H", 0.6667, 0.1667, 0.2569], ["H", 0.8333, 0.5, 0.2569], ["H", 0.0, 0.8333, 0.2569], ["H", 0.0, 0.3333, 0.2569], ["N", 0.2884, 0.2989, 0.7829], ["Ga", 0.6445, 0.1542, 0.6579], ["N", 0.4574, 0.1649, 0.7933], ["O", 0.044, 0.2459, 0.8989], ["N", 0.9313, 0.2022, 0.7895], ["N", 0.3048, 0.7164, 0.866], ["O", 0.0167, 0.6724, 0.911], ["Ga", 0.9666, 0.8569, 0.7461], ["Ga", 0.1842, 0.15, 0.9428], ["O", 0.1419, 0.3096, 0.962], ["Ga", 0.1915, 0.0778, 0.7167], ["O", 0.5193, 0.5039, 0.9642], ["Ga", 0.5274, 0.0041, 0.7239], ["O", 0.2817, 0.6964, 0.6858], ["Ga", 0.6943, 0.8208, 0.7074], ["O", 0.4558, 0.0675, 0.8638], ["Ga", 0.9724, 0.3852, 0.8021], ["O", 0.3964, 0.8812, 0.7534], ["Ga", 0.5059, 0.3389, 0.9434], ["Ga", 0.4703, 0.7999, 0.6633], ["Ga", 0.4908, 0.8283, 0.9424], ["O", 0.2698, 0.1871, 0.8537], ["Ga", 0.4422, 0.9829, 0.7896], ["Ga", 0.3221, 0.8896, 0.8505], ["N", 0.5322, 0.6834, 0.6865], ["Ga", 0.9325, 0.3033, 0.8745], ["La", 0.8926, 0.2192, 0.7235], ["O", 0.3596, 0.3929, 0.6862], ["O", 0.0453, 0.0652, 0.745], ["O", 0.9006, 0.7026, 0.8278], ["O", 0.941, 0.9656, 0.8653], ["O", 0.6562, 0.3224, 0.9656], ["Ga", 0.4134, 0.2517, 0.7588], ["Ga", 0.3048, 0.1745, 0.8147], ["O", 0.6292, 0.8992, 0.7356], ["O", 0.837, 0.7882, 0.9171], ["Ga", 0.4665, 0.6822, 0.8765], ["O", 0.9955, 0.6274, 0.6835], ["Ga", 0.5507, 0.5221, 0.6731], ["O", 0.9961, 0.4984, 0.9647], ["O", 0.3278, 0.1721, 0.6344], ["O", 0.8267, 0.6436, 0.6363], ["O", 0.7912, 0.8966, 0.8097], ["O", 0.6291, 0.7493, 0.852], ["O", 0.5202, 0.0053, 0.6328], ["O", 0.1008, 0.3884, 0.6936], ["O", 0.8964, 0.441, 0.7375], ["O", 0.0125, 0.0089, 0.9627], ["Ga", 0.8318, 0.5086, 0.9082], ["Ga", 0.6709, 0.6668, 0.9398], ["Ga", 0.419, 0.4872, 0.797], ["O", 0.3048, 0.5812, 0.7373], ["La", 0.9829, 0.8327, 0.6724], ["O", 0.3526, 0.8546, 0.9184], ["Ga", 0.2103, 0.595, 0.8312], ["O", 0.8043, 0.1341, 0.856], ["Ga", 0.0184, 0.3751, 0.9413], ["O", 0.679, 0.4647, 0.689], ["O", 0.143, 0.8746, 0.8539], ["O", 0.6405, 0.0293, 0.9158], ["O", 0.6564, 0.843, 0.6336], ["O", 0.6596, 0.8234, 0.9633], ["O", 0.3805, 0.4839, 0.8745], ["O", 0.6707, 0.3221, 0.6341], ["O", 0.5322, 0.9814, 0.6845], ["Ga", 0.6283, 0.3607, 0.795], ["O", 0.2766, 0.8547, 0.8105], ["O", 0.8368, 0.1622, 0.6323], ["Ga", 0.9917, 0.3395, 0.6585], ["O", 0.8038, 0.4029, 0.8075], ["O", 0.3775, 0.1531, 0.7257], ["O", 0.1564, 0.8201, 0.6355], ["O", 0.335, 0.6865, 0.6334], ["Ga", 0.5805, 0.7777, 0.8128], ["O", 0.8395, 0.1899, 0.9622], ["Ga", 0.4771, 0.0294, 0.9013], ["O", 0.9739, 0.9839, 0.6325], ["Ga", 0.2518, 0.2518, 0.6586], ["O", 0.5398, 0.4364, 0.8189], ["N", 0.8082, 0.2887, 0.68], ["O", 0.3299, 0.3012, 0.9189], ["Ga", 0.8255, 0.8141, 0.8425], ["N", 0.0025, 0.493, 0.6358], ["O", 0.1445, 0.3144, 0.6353], ["Ga", 0.3052, 0.5322, 0.6981], ["O", 0.3442, 0.1841, 0.9657], ["O", 0.6061, 0.4073, 0.7559], ["O", 0.5452, 0.6676, 0.7777], ["O", 0.1498, 0.8406, 0.9633], ["O", 0.5832, 0.9558, 0.808], ["O", 0.7632, 0.4692, 0.87], ["Ga", 0.0802, 0.1597, 0.7819], ["O", 0.3488, 0.6828, 0.9644], ["Ga", 0.8275, 0.4744, 0.6611], ["Ga", 0.13, 0.0191, 0.8728], ["La", 0.1107, 0.6524, 0.7358], ["O", 0.1756, 0.5121, 0.9167], ["O", 0.4989, 0.4908, 0.6346], ["O", 0.1135, 0.878, 0.7184], ["La", 0.5059, 0.3485, 0.8731], ["O", 0.116, 0.0279, 0.8042], ["O", 0.6554, 0.1863, 0.7349], ["O", 0.8647, 0.3477, 0.9121], ["Ga", 0.0844, 0.8386, 0.8098], ["O", 0.125, 0.0054, 0.9135], ["O", 0.1305, 0.0994, 0.6818], ["La", 0.8388, 0.9951, 0.909], ["O", 0.3833, 0.6069, 0.8204], ["N", 0.0174, 0.4525, 0.8453], ["O", 0.8267, 0.99, 0.6875], ["Ga", 0.6716, 0.1773, 0.9437], ["O", 0.535, 0.2078, 0.918], ["O", 0.1251, 0.5632, 0.7928], ["O", 0.6533, 0.4949, 0.919], ["O", 0.5273, 0.005, 0.9653], ["O", 0.8189, 0.7643, 0.7207], ["O", 0.834, 0.6779, 0.9646], ["Ga", 0.7948, 0.073, 0.818], ["Ga", 0.4653, 0.7381, 0.7512], ["Ga", 0.8221, 0.9965, 0.6485], ["O", 0.0211, 0.7677, 0.7723], ["Ga", 0.0048, 0.8145, 0.9376], ["O", 0.5492, 0.7318, 0.9138], ["Ga", 0.2404, 0.3936, 0.9017], ["Ga", 0.7101, 0.3824, 0.7241], ["Ga", 0.1498, 0.6606, 0.6555], ["Ga", 0.8866, 0.5292, 0.8398], ["Ga", 0.1972, 0.6865, 0.9036]]}, "definitions": "The barrier for holes is the channel's valence edge less the insulator's, and that for electrons is the insulator's conduction edge less the channel's. By our own rule, the glass's valence edge passes over one filled level for every 20 anions, which in oxides usually puts it 0.2 to 0.7 eV under the highest, and with nitrogen can put it further. Its conduction edge passes over up to as many empty levels that are spread over fewer than ten atoms.", "run_times": ["r²SCAN and HSE06 on the channel's crystal (8 atoms): 8 s on 16 vCPUs (Intel Xeon).", "melt, quench and vibrations of the glass with PET-MAD, 6 runs (119 atoms): 1,901 to 2,742 s each on 4 vCPUs (AMD EPYC).", "r²SCAN relaxation of the glass in the DFT code, 6 runs (119 atoms): 201 to 682 s each on 16 vCPUs (AMD EPYC, Intel Xeon).", "levels of the glass in the DFT code, once with HSE06 and twice with dielectric-dependent PBE0, 6 runs (119 atoms): 408 to 1,055 s each on 16 vCPUs (AMD EPYC, Intel Xeon).", "melt and quench of the insulator on the channel with PET-MAD, 10 runs (296 atoms): 1,082 to 1,491 s each on 16 vCPUs (AMD EPYC).", "r²SCAN relaxation of the stack in the DFT code, 10 runs (392 atoms): 239 to 1,221 s each on 16 vCPUs (AMD EPYC, Intel Xeon)."]}